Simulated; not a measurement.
{"formula": "Ba2LaTaO6", "space_group": "C2/m", "property": "orbital make-up of the electronic states", "method": {"name": "r²SCAN, with Löwdin's projections of the states", "program": "our DFT code", "known_error": "In our tests on 61 crystals, our DFT code and VASP agreed within 0.05 eV on a centre and 1 point on a share nine times in ten, but another choice of orbitals often changes a share by 10 to 60% of itself, and typically moves a centre by 0.1 eV, or by 0.3 for an early metal's d and 0.7 for a metal's p."}, "notes": ["Our DFT code projects the states on free atoms' orbitals, made orthogonal by Löwdin's method, and our own script averages over energy, so counts and shares are approximate.", "A shell's centre is the mean energy of the middle 80% of its filled states, over all its element's atoms, and its marks are the means around their 10% and 90% points. Its count includes its share of the bonds, so a formally empty shell has one too.", "What a shell has below the lowest energy that is counted, as in the 2s bands of N, O and F, is left out, so its count can be short.", "Energies are from the valence-band top, and states are counted down to −12 eV, or −17 for Ba 5p. A shell may have gaps between its marks, so its centre is a mean and needn't be a level. Weight in a distant band can pull a mark far out, and the centre too.", "The shares of the highest filled and the lowest empty state are means over any states that are degenerate with them. Those within 0.3 eV can differ, since a flatter band nearby can outweigh that state.", "The rest of the states lies in shells that aren't named, such as most elements' outer s, or in no orbital, as between the atoms. Most metals' empty p shells aren't projected on, so their neighbours' counts and shares take in part of that weight.", "The empty d shell of Ba is projected on for the shares, and not for the counts.", "The d shells of Ba and La are wide enough to take in part of the neighbours' states, so their weight in the filled states can be too high.", "The f shell of La is empty in the free atom, so its count is mixed in from other states, and its weight in the filled states depends much on the projection.", "These states are calculated without spin–orbit coupling, which would split Ba 5p and Ta 5d.", "The remaining notes are on the crystal's structure and ground state.", "In a wide-gap oxide of Ti, V, Nb, Ta, Mo or W, the gap in r²SCAN is typically 0 to 15% below the measured edge of absorption, by our tests."], "structure": {"cell": {"a": 10.533, "b": 6.095, "c": 6.169, "beta": 125.15}, "sites": [["Ba", "4i", 0.2479, 0, 0.7412], ["La", "2a", 0, 0, 0], ["Ta", "2d", 0, 0.5, 0.5], ["O", "4i", 0.2738, 0, 0.2024], ["O", "8j", 0.0394, 0.269, 0.3145]], "relaxed_in": "r²SCAN", "starting_structure": "a calculated one from the Materials Project"}, "values": {"filled_shells": {"Ba 5p": {"electrons_per_atom": 5.9, "centre_eV": -10.72, "lower_mark_eV": -10.9, "upper_mark_eV": -10.1}, "La 5d": {"electrons_per_atom": 1.3, "centre_eV": -2.2, "lower_mark_eV": -5.7, "upper_mark_eV": -0.8}, "La 4f": {"electrons_per_atom": 0.3, "centre_eV": -1.15, "lower_mark_eV": -2.9, "upper_mark_eV": -0.3}, "Ta 5d": {"electrons_per_atom": 2.4, "centre_eV": -2.96, "lower_mark_eV": -3.6, "upper_mark_eV": -2.5}, "O 2p": {"electrons_per_atom": 5.0, "centre_eV": -1.5, "lower_mark_eV": -3.2, "upper_mark_eV": -0.3}}, "shares_within_0.3_eV_of_the_valence_band_top_percent": {"O 2p": 92, "Ba 5d": 2, "La 4f": 1, "the rest": 4}, "shares_within_0.3_eV_of_the_conduction_band_bottom_percent": {"Ta 5d": 51, "La 5d": 29, "Ba 5d": 11, "O 2p": 5, "La 4f": 1, "the rest": 3}, "shares_of_the_highest_filled_state_percent": {"O 2p": 94, "Ba 5d": 1, "the rest": 4}, "shares_of_the_lowest_empty_state_percent": {"Ta 5d": 55, "La 5d": 31, "Ba 5d": 10, "O 2p": 1, "the rest": 3}}, "ground_state": {"method": "r²SCAN", "program": "our DFT code", "energy_above_hull_meV_per_atom": 0, "magnetic_order": "none"}, "notes_on_the_results": {"notes": ["The highest energy at which Ba 5p holds most of the states is −10.56 eV, and the next band begins 6.80 eV above that."]}, "run_times": {"this_property": ["Our DFT code, r²SCAN single point with density of states, 2 runs (10 atoms, 6×6×6 k-mesh, 13×13×13 k-mesh for the density of states): 18 to 48 s each on 16 vCPUs.", "Of these, the runs added for the analysis of the shells used 13 vCPU-minutes.", "Of these, the runs added for the analysis of the band edges used 4.8 vCPU-minutes."]}}